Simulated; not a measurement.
{"formula": "Sc12Ni5Bi", "space_group": "Immm", "property": "plasma frequency and Fermi velocity", "method": {"name": "r²SCAN", "program": "The DFT code and BoltzTraP2 26.3.1", "known_error": "In our tests on 28 metals, its plasma frequencies missed the measured ones by 13% in the median and were mostly too high, most of all in the magnets Fe and FeSn, at 1.7 and 2.6 times the measured."}, "notes": ["BoltzTraP2 interpolated the bands from 5832 irreducible k-points. The sums over the Fermi surface are at 300 K, without spin–orbit coupling. The plasma frequency is Drude's, unscreened. All electrons are taken to have one mean free path λ, which isn't calculated. Correlations that make electrons heavier are left out.", "These are the figures of the magnetic order that is given, and can change much with that order.", "The remaining notes are on the crystal's structure and ground state.", "r²SCAN can give a metal moments that are too large, or that the real one lacks, and can choose the wrong order."], "caution": "The crystal's structure or ground state is in some doubt; see the notes after the results.", "structure": {"cell": {"a": 8.753, "b": 8.858, "c": 9.264}, "sites": [["Sc", "8l", 0, 0.199, 0.2125], ["Sc", "8m", 0.3031, 0, 0.3197], ["Sc", "8n", 0.2876, 0.1792, 0], ["Ni", "2a", 0, 0, 0], ["Ni", "4g", 0, 0.3603, 0], ["Ni", "4j", 0.5, 0, 0.129], ["Bi", "2c", 0.5, 0.5, 0]], "relaxed_in": "r²SCAN", "starting_structure": "a calculated one from the Alexandria database"}, "values": {"plasma_frequency_eV": 1.64, "rms_fermi_velocity_1e5_m_per_s": 1.62, "resistivity_times_mean_free_path_1e-16_ohm_m2": 33.9, "lowest_plasma_frequency_eV": 1.41, "highest_plasma_frequency_eV": 1.86, "resistivity_times_mean_free_path_along_best_axis_1e-16_ohm_m2": 30.5, "resistivity_times_mean_free_path_along_worst_axis_1e-16_ohm_m2": 43.2, "spin_polarisation_of_current_percent": -3}, "ground_state": {"method": "r²SCAN", "program": "dft", "energy_above_hull_meV_per_atom": 0, "magnetic_order": "ferromagnetic", "kind_of_order_is_decided_in_this_method": false}, "notes_on_the_results": {"notes": ["The plasma frequency is 1.86 eV along b, 1.62 along a and 1.41 along c, with a root mean square of 1.64.", "The resistivity times λ is 30.5 × 10⁻¹⁶ Ω m² along a, 30.7 along b and 43.2 along c, with a harmonic mean of 33.9.", "The mean plasma frequency is 1.14 eV for the majority spin and 1.18 eV for the minority spin, which add in squares. In these sums the two spins have 0.45 and 0.33 states per eV and atom, with root-mean-square velocities of 1.48 and 1.80 × 10⁵ m/s. With one relaxation time, the current's spin polarisation is 3%, in favour of the minority spin.", "The remaining notes are on the crystal's structure and ground state.", "The magnetic order is undecided, since the lowest states are too close to rank with confidence."]}, "run_times": {"this_property": ["r²SCAN single point with band energies, 29 runs (18 atoms, 256 k-points, spin-polarised): from 69 s (bands at 102 k-points) to 3.6 min (bands at 375 k-points) on 16 vCPUs, summing to 60 min.", "BoltzTraP2, band interpolation and Boltzmann transport, 5 runs (18 atoms, 18 bands): from 5 s (46 irreducible k-points) to 21 s (1,879 irreducible k-points) on 4 vCPUs (Intel Xeon), summing to 46 s.", "BoltzTraP2, band interpolation and Boltzmann transport (18 atoms, 18 bands, 5,832 irreducible k-points): 3.1 min on 32 vCPUs (AMD EPYC).", "Together these used 18 vCPU-hours."]}}